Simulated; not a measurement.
{"material": "P4/mmm CoPt(001) on Pm-3m NbRh₃(100)", "family": "joints between two conductors", "design": {"substrate": "NbRh3", "film": "CoPt", "fit": 1}, "method": "One abrupt interface between two stoichiometric slabs in vacuum, at 0 K, with the film strained to the substrate. Indices are on the axes of each space group's standard setting. Each crystal was relaxed beforehand in r²SCAN+rVV10 in VASP. The learned potential PET-MAD ranked its faces and endings, and with D3 chose the arrangement, and but for magnetic metals and some other magnets set the film's thinning and inner displacements and each slab's far face, which DFT holds as they are. r²SCAN+rVV10 in our DFT code (PAW, 480 eV, dipole correction) relaxed up to 6 Å on each side of the interface, and the same atoms of each slab alone, for up to three pairs of endings. The values are those of the pair with the highest work of separation less the cost of its two cuts, which is the potential's less what the bare slabs gain in DFT.", "check_against_measurements": {"summary": "The works were compared with published values for 30 pairs. The 6 pairs of solid elements, whose values rest on estimated surface energies, were 0.27 J/m² off (root mean square), but the 24 of a metal on a carbide, nitride or boride, mostly measured as liquid drops and then raised by 28% (the median by which the solid metals' calculated surface energies exceed their liquids' measured surface tensions), were 1.3 J/m² too high on average, and their differences hardly beat predicting none (1.15 against 1.26 J/m²). The work functions of 41 faces, nearly all of elements, were 0.31 eV off, and 0.11 eV too low on average. Works between other compounds, and the distance, are unchecked. About a fifth of the library was added after this comparison: most of its magnets, ordered alloys and semimetals, every crystal of over 24 atoms, and those with Pr, Nd or a noble gas.", "properties": {"work of separation": {"bar": "missed, with an error in a change of 1.18 J/m², against a bar of 0.45 and 1.44 for predicting no change", "least_change_taken_as_resolved": "1.45 J/m²"}, "contact potential": {"bar": "missed, with an error in a change of 0.41 eV, against a bar of 0.30 and 0.82 for predicting no change", "least_change_taken_as_resolved": "0.45 eV"}}}, "warnings": ["Nothing tests how far the two crystals would react in time, or whether this interface could be grown. Other faces, endings or oxygen contents can give very different values."], "substrate": {"formula": "NbRh3", "space_group": "Pm-3m", "lattice_lengths_A": [3.86, 3.86, 3.86], "face": "(100)", "cells_in_the_ending": 1, "outer_planes_before_relaxing": "NbRh, Rh₂ at 1.9 Å", "on_the_relaxed_bare_face": "each element's outermost atom lies at a depth of 0.0 Å for Rh and 0.2 Å for Nb", "bare_work_function_eV": 4.93}, "film": {"formula": "CoPt", "space_group": "P4/mmm", "lattice_lengths_A": [2.672, 2.672, 3.711], "face": "(001)", "cells_in_the_ending": 1, "outer_planes_before_relaxing": "Pt, Co at 1.9 Å", "on_the_relaxed_bare_face": "each element's outermost atom lies at a depth of 0.0 Å for Pt and 1.7 Å for Co", "note": "The lattice lengths are the unstrained crystal's, and the bare levels the strained film's.", "bare_work_function_eV": 5.26}, "fit": "2 cells of CoPt(001) on 1 of NbRh₃(100), with [1-10] along [010], in 14.9 Å² and 28 atoms; the film is strained by +2.1% and +2.1% in the plane and −2.4% along its normal", "values": {"work_of_separation_J_per_m2": 5.75, "shortest_distance_across_A": 2.76, "contact_potential_eV": 0.33}, "standard_errors": {"work_of_separation_J_per_m2": 0.08, "contact_potential_eV": 0.43, "shortest_distance_across_A": 0.07}, "definitions": {"work_of_separation_J_per_m2": "The energy to part the interface into two relaxed slabs, with the film still strained.", "shortest_distance_across_A": "The shortest distance between an atom of the substrate and one of the film.", "contact_potential_eV": "The film's work function less the substrate's, on the bare faces that join.", "standard_errors": "Rough allowances for tied endings, a field in a slab, charge in r²SCAN's bands or a semimetal's gap on the k-mesh. They aren't statistical, and leave out the method's own error."}, "search": ["the learned potential PET-MAD, with D3's dispersion, relaxed 32 placings of 4 pairs of endings, and has a work of separation of 6.57 J/m² for this one", "NbRh₃ ends, before relaxing and in one cell of its face, in NbRh, Rh₂ at 1.9 Å", "CoPt ends, before relaxing and in one cell of its face, in Pt, Co at 1.9 Å", "the potential has no spin, and was given Ni in place of Co", "in the search, ferromagnetic CoPt kept its bulk's structure throughout"], "other_endings": ["in the same DFT with CoPt ending in Co, Pt at 1.9 Å, which ranks 0.17 J/m² behind: contact potential −0.53 eV and work of separation 5.59 J/m², with a bare work function of 4.40 eV for CoPt and Co–Rh nearest across (its joined cell's furthest atom, of Co, moved 0.07 Å)", "in the same DFT with NbRh₃ ending in Rh₂, NbRh at 1.9 Å and CoPt ending in Co, Pt at 1.9 Å, which ranks 0.42 J/m² behind: contact potential −0.23 eV and work of separation 5.36 J/m², with a bare work function of 4.63 eV for NbRh₃, a bare work function of 4.40 eV for CoPt and Co–Rh nearest across (its joined cell's furthest atom, of Co, moved 0.04 Å)", "another pair of endings ties with the first, in this ranking or in the potential's alone, so its values could have come first"], "bonding": "shortest distance across 2.76 Å (Pt–Rh, the film's atom first); contacts within 1.17 times their covalent radii and 0.7 Å of both atoms' shortest: Pt–Rh 26.9 per nm² at 2.76 Å, Pt–Nb 26.9 per nm² at 2.80 Å", "structure": {"cell_A": [[3.86, 0.0, 0.0], [0.0, 3.86, 0.0], [0.0, 0.0, 38.4]], "symbols": "Rh Rh Nb Rh Rh Rh Nb Rh Rh Rh Nb Rh Co Pt Co Pt Co Pt Co Pt Co Pt Co Pt Co Pt Co Pt", "substrate_atoms": 12, "positions_from_the_learned_potential_A": [[0.0, 1.93, 7.15], [1.93, 3.86, 7.15], [0.0, 3.86, 8.9], [1.93, 1.93, 8.94], [0.0, 1.93, 10.88], [1.93, 3.86, 10.88], [3.86, 0.0, 12.77], [1.93, 1.93, 12.79], [0.0, 1.93, 14.71], [1.93, 3.86, 14.71], [0.0, 0.0, 16.62], [1.93, 1.93, 16.62], [0.0, 3.86, 31.25], [0.0, 1.93, 29.44], [0.0, 3.86, 27.63], [0.0, 1.93, 25.82], [0.0, 3.86, 24.01], [0.0, 1.93, 22.2], [0.0, 3.86, 20.38], [0.0, 1.93, 18.57], [1.93, 1.93, 31.25], [1.93, 3.86, 29.44], [1.93, 1.93, 27.63], [1.93, 3.86, 25.82], [1.93, 1.93, 24.01], [1.93, 3.86, 22.2], [1.93, 1.93, 20.38], [1.93, 3.86, 18.57]], "relaxed_positions_A": [[0.0, 1.93, 7.15], [1.93, 3.86, 7.15], [0.0, 3.86, 8.9], [1.93, 1.93, 8.94], [0.0, 1.93, 10.88], [1.93, 3.86, 10.88], [3.86, -0.0, 12.77], [1.93, 1.93, 12.78], [0.0, 1.93, 14.71], [1.93, 3.86, 14.71], [0.0, -0.0, 16.58], [1.93, 1.93, 16.63], [0.0, 3.86, 31.27], [0.0, 1.93, 29.46], [0.0, 3.86, 27.65], [0.0, 1.93, 25.84], [0.0, 3.86, 24.02], [0.0, 1.93, 22.23], [0.0, 3.86, 20.43], [0.0, 1.93, 18.6], [1.93, 1.93, 31.27], [1.93, 3.86, 29.46], [1.93, 1.93, 27.65], [1.93, 3.86, 25.84], [1.93, 1.93, 24.02], [1.93, 3.86, 22.23], [1.93, 1.93, 20.41], [1.93, 3.86, 18.6]], "largest_force_eV_per_A": 0.044}, "run_times": ["structure search with the learned potential PET-MAD and D3 (28 atoms): 65 s on 16 vCPUs (Intel Xeon).", "r²SCAN+rVV10 relaxation of a slab in our DFT code, 7 runs (12 to 28 atoms): 19 to 622 s each on 16 vCPUs (AMD EPYC, Intel Xeon).", "r²SCAN+rVV10 single point of a slab in our DFT code, 7 runs (12 to 28 atoms): 8 to 419 s each on 16 vCPUs (AMD EPYC)."]}